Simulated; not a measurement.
{"formula": "IrSb3", "space_group": "Im-3", "property": "dielectric response", "method": {"name": "r²SCAN perturbation theory, at 0 K", "program": "dft", "known_error": "In our tests against measurements, in r²SCAN, electronic permittivities over 5, in transition metals' compounds, were typically 16% too high (12 crystals), and static ones from 20 to 40 were 16% off (20, mostly measured at room temperature)."}, "notes": ["In our tests on crystals that have gaps under 1.5 eV and no Pb or Bi, the electronic permittivity was up to 40% off.", "The indices and the reflectance, at normal incidence, hold well below the gap and above the vibrations, and the polarisability is by Clausius and Mossotti's relation.", "Tensors have x along a and y in the plane of a and b, and a Born tensor is that of the atom at its site's listed position, with a row for each direction of the field.", "The listed frequencies are harmonic, at Γ and transverse, with each degenerate set given once. Stability away from Γ wasn't calculated.", "The values leave out spin–orbit coupling."], "caution": "Some of these results are doubtful; see the notes after them.", "structure": {"cell": {"a": 9.327}, "sites": [["Ir", "8c", 0.25, 0.25, 0.25], ["Sb", "24g", 0, 0.1534, 0.3397]], "relaxed_in": "r²SCAN", "starting_structure": "a measured one from the Crystallography Open Database"}, "values": {"static_permittivity": 25.2, "electronic_permittivity": 19.5, "ionic_permittivity": 5.64, "refractive_index": 4.42, "principal_refractive_indices": [4.419, 4.419, 4.419], "birefringence": 0.0, "reflectance_below_the_gap": 0.398, "electronic_polarisability_Å3_per_formula_unit": 20.8, "static_permittivity_tensor": [[25.2, 0, 0], [0, 25.2, 0], [0, 0, 25.2]], "electronic_permittivity_tensor": [[19.5, 0, 0], [0, 19.5, 0], [0, 0, 19.5]], "born_charges_e": [{"site": "Ir", "mean": -5.92, "tensor": [[-5.92, 0.58, 0.3], [0.3, -5.92, 0.58], [0.58, 0.3, -5.92]]}, {"site": "Sb", "mean": 1.97, "tensor": [[1.39, 0, 0], [0, 2.43, -0.59], [0, -0.42, 2.1]]}], "infrared_active_frequencies_cm-1": [88, 112, 140, 149, 181, 201, 206], "permittivity_that_each_adds": [0.09, 1.54, 0.46, 1.37, 1.0, 0.75, 0.42], "other_optical_frequencies_cm-1": [86, 97, 109, 123, 144, 161, 172, 191, 198, 198, 204, 210], "highest_polar_longitudinal_frequency_cm-1": 212}, "ground_state": {"method": "r²SCAN", "program": "dft", "energy_above_hull_meV_per_atom": 0, "magnetic_order": "none"}, "notes_on_the_results": {"notes": ["The k-mesh may be coarse for the vibrations. It wasn't refined further, since a small error in their forces would change the static permittivity by under 4%.", "The least direct gap is only 0.36 eV in r²SCAN, whose gaps are usually too narrow, so the electronic permittivity and the figures that follow from it may be too large. In our tests r²SCAN's ε∞ was 7% above measurement in GaAs, but 29% in Cu₂O, whose band edge has d states.", "Of the 5.64 that the ions add to the mean permittivity, 1.54 comes from the vibration at 112 cm⁻¹ (kinetic energy 59% Sb and 41% Ir), 1.37 from that at 149 cm⁻¹ (54% Ir and 46% Sb) and 1.00 from that at 181 cm⁻¹ (60% Sb and 40% Ir). The polar vibrations' mean frequency, weighted by what each adds and taken over inverse squares, is 144 cm⁻¹.", "The lowest optical vibration's kinetic energy is 100% Sb, and the highest one's 67% Sb and 33% Ir.", "The structure's symmetry forbids piezoelectricity.", "The remaining notes are on the crystal's structure and ground state.", "In r²SCAN, a gap as narrow as this crystal's is often half the real one, or less."]}, "run_times": {"this_property": ["r²SCAN DFPT Γ-point phonons, permittivity and Born charges with their ground state (16 atoms, 5×5×5 k-mesh, 9×9×9 k-mesh for the density and further k-points of its own for the field's response): 3.8 min on 16 vCPUs (AMD EPYC)."]}}